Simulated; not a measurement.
{"material": "β-In₀.₅Ga₁.₅O₃/β-In₀.₂₅Ga₁.₇₅O₃ on β-In₀.₂₅Ga₁.₇₅O₃(001)", "family": "junctions of β-Ga₂O₃'s alloys", "design": {"substrate": "beta-In0.25Ga1.75O3", "face": "001", "first": "beta-In0.5Ga1.5O3", "second": "beta-In0.25Ga1.75O3"}, "junction": "β-In₀.₅Ga₁.₅O₃/β-In₀.₂₅Ga₁.₇₅O₃ on β-In₀.₂₅Ga₁.₇₅O₃(001)", "structure": "β-gallia", "substrate": "β-In₀.₂₅Ga₁.₇₅O₃", "face": "(001)", "method": {"program": "dft", "version": "0.2.0 for most permittivities and relaxations of superlattices", "settings": "PAW at 520 eV. Each layer is relaxed in r²SCAN as a strained bulk crystal. Its band edges are those of a dielectric-dependent hybrid, which is PBE0 with its share of exact exchange set once to the inverse of the layer's electronic permittivity in r²SCAN. r²SCAN adds the shifts from a finer k-mesh and from spin–orbit coupling. The potentials at the atoms of an r²SCAN superlattice line up the two layers, whose middles are held while the interfaces relax, and the barriers are the mean of its two interfaces'."}, "check_against_measurements": {"summary": "The barrier for electrons was compared with 10 measured junctions of β-(Al,Ga)₂O₃ on β-Ga₂O₃ (Bhuiyan et al., 2020, 2021 and 2023; Wakabayashi et al., 2018), each a valence offset from photoemission plus measured gaps, with up to 52% Al, which was rounded to eighths. Its mean error was 0.07 eV in a value and 0.12 eV in a change between two junctions, but nine of the ten come from one laboratory and are uncertain by 0.15 to 0.2 eV, and four are on (100), which isn't offered here since its calculated value depends by up to 0.2 eV on where the alloy's cell is cut. The barrier for holes, on which the type of alignment rests, failed its check, and the face's effect, alloys with In or more Al, other substrates and the gaps are unchecked.", "properties": {"barrier for electrons": {"bar": "met", "least_change_taken_as_resolved": "0.2 eV"}}, "failed": {"barrier for holes": "an error in a change of 0.133 eV, against a bar of 0.06 and 0.125 for predicting no change"}}, "warnings": "An alloy is one small ordered cell, the interfaces are undoped, and the atoms don't vibrate. Whether a layer could be grown, or would relax its strain, separate or take another structure, is untested.", "definitions": "The barrier for electrons is the second layer's conduction edge less the first's, and that for holes is the first's valence edge less the second's. Of the four methods, the last is the result, and the only one that the check against measurements speaks of. The substrate only sets the lattice in the plane. Strain is positive under tension, against a lattice that in an alloy is interpolated linearly between calculated ones.", "barriers_from_the_first_layer_into_the_second_eV": {"r²SCAN": {"electrons": 0.11, "holes": 0.039}, "HSE06": {"electrons": 0.123, "holes": 0.046}, "dielectric-dependent hybrid": {"electrons": 0.128, "holes": 0.054}, "that hybrid with spin–orbit coupling": {"electrons": 0.127, "holes": 0.053}}, "calculated_alignment": "between straddling and staggered, as one barrier is under 0.1 eV", "layers": [{"material": "β-In₀.₅Ga₁.₅O₃", "is_an_ordered_model_of_an_alloy": true, "strains_along_the_cell_vectors_in_the_plane_percent": [-1.44, -1.5], "principal_strains_in_the_plane_percent": [-1.5, -1.44], "strain_along_the_growth_percent": 1.24, "mean_bonds_A": {"In–O": 2.139, "Ga–O": 2.015, "Ga–O in tetrahedra": 1.844}, "electronic_permittivity_r2scan": 3.83, "share_of_exact_exchange": 0.261, "orbitals_of_the_edges_r2scan": {"valence": {"O 2p": 0.977, "In 4d": 0.005, "Ga 4p": 0.009}, "conduction": {"O 2s": 0.3, "O 2p": 0.023, "In 5s": 0.196, "Ga 4s": 0.463, "Ga 4p": 0.013}}, "gap_eV": {"r²SCAN": 2.625, "HSE06": 3.736, "dielectric-dependent hybrid": 4.557, "that hybrid with spin–orbit coupling": 4.559}, "structure_before_relaxing_A": {"symbols": ["O", "O", "O", "O", "O", "O", "O", "O", "O", "O", "O", "O", "In", "Ga", "In", "Ga", "Ga", "Ga", "Ga", "Ga"], "cell": [[12.436, 0.0, 0.0], [0.0, 3.086, 0.0], [-1.325801, 0.0, 5.817672]], "positions": [[1.906102, 0.0, 0.639944], [8.124102, 1.543, 0.639944], [5.827525, 0.0, 1.495142], [12.045525, 1.543, 1.495142], [9.705197, 0.0, 2.542322], [3.487197, 1.543, 2.542322], [1.405002, 0.0, 3.275349], [7.623002, 1.543, 3.275349], [5.282674, 0.0, 4.32253], [-0.935326, 1.543, 4.32253], [9.204097, 0.0, 5.177728], [2.986097, 1.543, 5.177728], [7.791459, 0.0, 1.826749], [1.573459, 1.543, 1.826749], [3.318741, 0.0, 3.990923], [9.536741, 1.543, 3.990923], [11.044971, 0.0, 1.192623], [4.826971, 1.543, 1.192623], [0.065228, 0.0, 4.625049], [6.283228, 1.543, 4.625049]]}, "structure_after_relaxing_A": {"symbols": ["O", "O", "O", "O", "O", "O", "O", "O", "O", "O", "O", "O", "In", "Ga", "In", "Ga", "Ga", "Ga", "Ga", "Ga"], "cell": [[12.436, 0.0, 0.0], [0.0, 3.086, 0.0], [-1.318239, 0.0, 5.837883]], "positions": [[1.804997, -0.0, 0.6035], [8.243503, 1.543, 0.57923], [5.69716, -0.0, 1.466398], [12.008596, 1.543, 1.461486], [9.843066, 0.0, 2.646571], [3.390054, 1.543, 2.404722], [1.274695, -0.0, 3.191312], [7.727707, 1.543, 3.433162], [5.420602, 0.0, 4.371485], [-0.890835, 1.543, 4.376397], [9.312764, 0.0, 5.234384], [2.874258, 1.543, 5.258654], [7.789708, -0.0, 1.910008], [1.459691, 1.543, 1.759613], [3.328053, 0.0, 3.927875], [9.658071, 1.543, 4.07827], [11.047454, 0.0, 1.204581], [4.737109, 1.543, 1.14182], [0.070307, 0.0, 4.633302], [6.380652, 1.543, 4.696063]]}}, {"material": "β-In₀.₂₅Ga₁.₇₅O₃", "is_an_ordered_model_of_an_alloy": true, "strains_along_the_cell_vectors_in_the_plane_percent": [0.0, 0.0], "principal_strains_in_the_plane_percent": [-0.0, 0.0], "strain_along_the_growth_percent": 0.16, "mean_bonds_A": {"In–O": 2.142, "Ga–O": 2.012, "Ga–O in tetrahedra": 1.848}, "electronic_permittivity_r2scan": 3.82, "share_of_exact_exchange": 0.262, "orbitals_of_the_edges_r2scan": {"valence": {"O 2p": 0.982, "Ga 4p": 0.007, "Ga 3d": 0.006}, "conduction": {"O 2s": 0.308, "O 2p": 0.014, "In 5s": 0.106, "Ga 4s": 0.56, "Ga 4p": 0.011}}, "gap_eV": {"r²SCAN": 2.775, "HSE06": 3.904, "dielectric-dependent hybrid": 4.738, "that hybrid with spin–orbit coupling": 4.739}, "structure_before_relaxing_A": {"symbols": ["O", "O", "O", "O", "O", "O", "O", "O", "O", "O", "O", "O", "In", "Ga", "Ga", "Ga", "Ga", "Ga", "Ga", "Ga"], "cell": [[12.436, 0.0, 0.0], [0.0, 3.086, 0.0], [-1.350711, 0.0, 5.703236]], "positions": [[1.903362, 0.0, 0.627356], [8.121362, 1.543, 0.627356], [5.821123, 0.0, 1.465732], [12.039123, 1.543, 1.465732], [9.694311, 0.0, 2.492314], [3.476311, 1.543, 2.492314], [1.390978, 0.0, 3.210922], [7.608978, 1.543, 3.210922], [5.264166, 0.0, 4.237504], [-0.953834, 1.543, 4.237504], [9.181928, 0.0, 5.07588], [2.963928, 1.543, 5.07588], [7.783637, 0.0, 1.790816], [1.565637, 1.543, 1.790816], [3.301653, 0.0, 3.91242], [9.519653, 1.543, 3.91242], [11.039864, 0.0, 1.169163], [4.821864, 1.543, 1.169163], [0.045425, 0.0, 4.534073], [6.263425, 1.543, 4.534073]]}, "structure_after_relaxing_A": {"symbols": ["O", "O", "O", "O", "O", "O", "O", "O", "O", "O", "O", "O", "In", "Ga", "Ga", "Ga", "Ga", "Ga", "Ga", "Ga"], "cell": [[12.436, 0.0, 0.0], [0.0, 3.086, 0.0], [-1.35245, 0.0, 5.712294]], "positions": [[1.896034, 0.0, 0.640287], [8.156104, 1.543, 0.475237], [5.652708, 0.0, 1.379958], [12.076801, 1.543, 1.493839], [9.810449, 0.0, 2.583323], [3.416493, 1.543, 2.471235], [1.381784, 0.0, 3.21877], [7.651691, 1.543, 3.340353], [5.212701, 0.0, 4.175738], [-0.896458, 1.543, 4.297273], [9.311364, 0.0, 5.150811], [2.941379, 1.543, 5.020524], [7.748036, 0.0, 1.809482], [1.537883, 1.543, 1.804517], [3.275783, 0.0, 3.871332], [9.61594, 1.543, 4.005227], [11.103039, 0.0, 1.229887], [4.683987, 1.543, 1.100602], [0.075279, 0.0, 4.566575], [6.184502, 1.543, 4.487974]]}}], "superlattice": {"thicknesses_A": {"β-In₀.₂₅Ga₁.₇₅O₃": 14.3, "β-In₀.₅Ga₁.₅O₃": 14.6}, "atoms_held": [1, 4, 7, 10, 13, 16, 19, 21, 23, 25, 26, 28, 31, 34, 37, 39, 41, 44, 46, 48, 51, 53, 54, 56, 58, 60, 63, 66, 69, 72, 75, 78, 80, 82, 85, 88, 91, 93, 95, 98], "structure_before_relaxing_A": {"symbols": ["O", "O", "O", "O", "O", "O", "O", "O", "O", "O", "O", "O", "O", "O", "O", "O", "O", "O", "O", "O", "O", "O", "O", "O", "O", "O", "O", "O", "O", "O", "In", "In", "In", "Ga", "Ga", "Ga", "Ga", "Ga", "Ga", "Ga", "Ga", "Ga", "Ga", "Ga", "Ga", "Ga", "Ga", "Ga", "Ga", "Ga", "O", "O", "O", "O", "O", "O", "O", "O", "O", "O", "O", "O", "O", "O", "O", "O", "O", "O", "O", "O", "O", "O", "O", "O", "O", "O", "O", "O", "O", "O", "In", "In", "Ga", "Ga", "In", "In", "In", "Ga", "Ga", "Ga", "Ga", "Ga", "Ga", "Ga", "Ga", "Ga", "Ga", "Ga", "Ga", "Ga"], "cell": [[12.436, 0.0, 0.0], [0.0, 3.086, 0.0], [5.759278, 0.0, 28.875442]], "positions": [[1.896034, 0.0, 0.640287], [12.979584, 0.0, 6.352581], [11.627134, 0.0, 12.064875], [8.156104, 1.543, 0.475237], [6.803654, 1.543, 6.187531], [5.451204, 1.543, 11.899825], [5.652708, 0.0, 1.379958], [4.300258, 0.0, 7.092252], [2.947808, 0.0, 12.804546], [12.076801, 1.543, 1.493839], [10.724351, 1.543, 7.206133], [9.371901, 1.543, 12.918427], [9.810449, 0.0, 2.583323], [8.457999, 0.0, 8.295617], [7.105549, 0.0, 14.007911], [3.416493, 1.543, 2.471235], [2.064043, 1.543, 8.183529], [13.147593, 1.543, 13.895823], [1.381784, 0.0, 3.21877], [12.465334, 0.0, 8.931064], [7.651691, 1.543, 3.340353], [6.299241, 1.543, 9.052647], [5.212701, 0.0, 4.175738], [3.860251, 0.0, 9.888032], [11.539542, 1.543, 4.297273], [10.187092, 1.543, 10.009567], [9.311364, 0.0, 5.150811], [7.958914, 0.0, 10.863105], [2.941379, 1.543, 5.020524], [14.024929, 1.543, 10.732818], [7.748036, 0.0, 1.809482], [6.395586, 0.0, 7.521776], [5.043136, 0.0, 13.23407], [1.537883, 1.543, 1.804517], [12.621433, 1.543, 7.516811], [11.268983, 1.543, 13.229105], [3.275783, 0.0, 3.871332], [1.923333, 0.0, 9.583626], [9.61594, 1.543, 4.005227], [8.26349, 1.543, 9.717521], [11.103039, 0.0, 1.229887], [9.750589, 0.0, 6.942181], [8.398139, 0.0, 12.654475], [4.683987, 1.543, 1.100602], [3.331537, 1.543, 6.812896], [14.415087, 1.543, 12.52519], [12.511279, 0.0, 4.566575], [11.158829, 0.0, 10.278869], [6.184502, 1.543, 4.487974], [4.832052, 1.543, 10.200268], [10.200752, 0.0, 17.803176], [8.882513, 0.0, 23.641059], [4.203258, 1.543, 17.778906], [15.321019, 1.543, 23.616789], [14.092915, 0.0, 18.666074], [12.774676, 0.0, 24.503957], [7.968351, 1.543, 18.661162], [6.650112, 1.543, 24.499045], [5.802821, 0.0, 19.846247], [16.920582, 0.0, 25.68413], [11.785809, 1.543, 19.604398], [10.46757, 1.543, 25.442281], [10.988689, 0.0, 14.553105], [9.67045, 0.0, 20.390988], [8.352211, 0.0, 26.228871], [5.005701, 1.543, 14.794955], [16.123462, 1.543, 20.632838], [14.805223, 1.543, 26.470721], [15.134596, 0.0, 15.733278], [13.816357, 0.0, 21.571161], [12.498118, 0.0, 27.409044], [8.823159, 1.543, 15.73819], [7.50492, 1.543, 21.576073], [6.186681, 1.543, 27.413956], [6.590758, 0.0, 16.596177], [5.272519, 0.0, 22.43406], [16.39028, 0.0, 28.271943], [12.588252, 1.543, 16.620447], [11.270013, 1.543, 22.45833], [9.951774, 1.543, 28.296213], [16.185463, 0.0, 19.109684], [14.867224, 0.0, 24.947567], [9.855446, 1.543, 18.959289], [8.537207, 1.543, 24.797172], [13.042047, 0.0, 15.289668], [11.723808, 0.0, 21.127551], [10.405569, 0.0, 26.965434], [6.936065, 1.543, 15.440063], [5.617826, 1.543, 21.277946], [16.735587, 1.543, 27.115829], [7.007209, 0.0, 18.404257], [5.68897, 0.0, 24.24214], [13.132864, 1.543, 18.341496], [11.814625, 1.543, 24.179379], [9.784301, 0.0, 15.995095], [8.466062, 0.0, 21.832978], [7.147823, 0.0, 27.670861], [3.658646, 1.543, 16.057856], [14.776407, 1.543, 21.895739], [13.458168, 1.543, 27.733622]]}, "structure_after_relaxing_A": {"symbols": ["O", "O", "O", "O", "O", "O", "O", "O", "O", "O", "O", "O", "O", "O", "O", "O", "O", "O", "O", "O", "O", "O", "O", "O", "O", "O", "O", "O", "O", "O", "In", "In", "In", "Ga", "Ga", "Ga", "Ga", "Ga", "Ga", "Ga", "Ga", "Ga", "Ga", "Ga", "Ga", "Ga", "Ga", "Ga", "Ga", "Ga", "O", "O", "O", "O", "O", "O", "O", "O", "O", "O", "O", "O", "O", "O", "O", "O", "O", "O", "O", "O", "O", "O", "O", "O", "O", "O", "O", "O", "O", "O", "In", "In", "Ga", "Ga", "In", "In", "In", "Ga", "Ga", "Ga", "Ga", "Ga", "Ga", "Ga", "Ga", "Ga", "Ga", "Ga", "Ga", "Ga"], "cell": [[12.436, 0.0, 0.0], [0.0, 3.086, 0.0], [5.759278, 0.0, 28.875442]], "positions": [[1.841038, 0.0, 0.611868], [12.979584, 0.0, 6.352581], [11.599995, 0.0, 12.048975], [8.256757, 1.543, 0.527137], [6.803654, 1.543, 6.187531], [5.432816, 1.543, 11.91104], [5.682843, 0.0, 1.375864], [4.300258, 0.0, 7.092252], [2.966583, 0.0, 12.855055], [12.046926, 1.543, 1.479694], [10.724351, 1.543, 7.206133], [9.341311, 1.543, 12.884545], [9.824809, 0.0, 2.595404], [8.457999, 0.0, 8.295617], [7.12295, 0.0, 14.018826], [3.399211, 1.543, 2.479943], [2.064043, 1.543, 8.183529], [13.143076, 1.543, 13.796213], [1.371208, 0.0, 3.2083], [12.465334, 0.0, 8.931064], [7.654368, 1.543, 3.352273], [6.299241, 1.543, 9.052647], [5.20939, 0.0, 4.166299], [3.860251, 0.0, 9.888032], [11.543582, 1.543, 4.310067], [10.187092, 1.543, 10.009567], [9.311364, 0.0, 5.150811], [7.939779, 0.0, 10.853286], [2.941379, 1.543, 5.020524], [14.040924, 1.543, 10.727727], [7.767599, 0.0, 1.836442], [6.395586, 0.0, 7.521776], [5.07125, 0.0, 13.259071], [1.512571, 1.543, 1.770514], [12.621433, 1.543, 7.516811], [11.221482, 1.543, 13.19689], [3.256911, 0.0, 3.869686], [1.923333, 0.0, 9.583626], [9.631471, 1.543, 4.004855], [8.26349, 1.543, 9.717521], [11.080367, 0.0, 1.192838], [9.750589, 0.0, 6.942181], [8.37943, 0.0, 12.644246], [4.692104, 1.543, 1.153879], [3.331537, 1.543, 6.812896], [14.463802, 1.543, 12.497353], [12.511279, 0.0, 4.566575], [11.1518, 0.0, 10.266488], [6.184502, 1.543, 4.487974], [4.836811, 1.543, 10.200566], [10.205517, 0.0, 17.8122], [8.882513, 0.0, 23.641059], [4.228187, 1.543, 17.788453], [15.321019, 1.543, 23.616789], [14.092915, 0.0, 18.666074], [12.779859, 0.0, 24.490071], [7.968351, 1.543, 18.661162], [6.649682, 1.543, 24.496158], [5.802821, 0.0, 19.846247], [16.927811, 0.0, 25.685961], [11.785809, 1.543, 19.604398], [10.469323, 1.543, 25.444475], [11.018988, 0.0, 14.599976], [9.67045, 0.0, 20.390988], [8.350337, 0.0, 26.22042], [5.022448, 1.543, 14.790171], [16.123462, 1.543, 20.632838], [14.817333, 1.543, 26.460661], [15.167066, 0.0, 15.758254], [13.816357, 0.0, 21.571161], [12.493109, 0.0, 27.367456], [8.825791, 1.543, 15.745304], [7.50492, 1.543, 21.576073], [6.204035, 1.543, 27.426885], [6.590078, 0.0, 16.603512], [5.272519, 0.0, 22.43406], [16.418685, 0.0, 28.268007], [12.600702, 1.543, 16.631003], [11.270013, 1.543, 22.45833], [9.907294, 1.543, 28.296274], [16.185463, 0.0, 19.109684], [14.869955, 0.0, 24.943992], [9.855446, 1.543, 18.959289], [8.538664, 1.543, 24.79808], [13.085685, 0.0, 15.317001], [11.723808, 0.0, 21.127551], [10.395293, 0.0, 26.975489], [6.934619, 1.543, 15.455431], [5.617826, 1.543, 21.277946], [16.752975, 1.543, 27.110033], [7.00581, 0.0, 18.4128], [5.68897, 0.0, 24.24214], [13.135376, 1.543, 18.352153], [11.814625, 1.543, 24.179379], [9.789378, 0.0, 16.013056], [8.466062, 0.0, 21.832978], [7.168211, 0.0, 27.678924], [3.69118, 1.543, 16.066538], [14.776407, 1.543, 21.895739], [13.447409, 1.543, 27.694473]]}}, "run_times": ["r²SCAN relaxation of a strained layer in the DFT code, 2 runs (20 atoms): 28 to 91 s each on 16 vCPUs (AMD EPYC).", "r²SCAN bands and permittivity of a strained layer in the DFT code, 2 runs (20 atoms): 82 to 85 s each on 16 vCPUs (AMD EPYC).", "r²SCAN, HSE06, dielectric-dependent hybrid and spin–orbit levels of a strained layer in the DFT code, 2 runs (20 atoms): 61 to 140 s each on 16 vCPUs (AMD EPYC, Intel Xeon).", "r²SCAN relaxation of the superlattice (100 atoms): 160 s on 16 vCPUs (Intel Xeon)."]}